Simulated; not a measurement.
{"series": "Single impacts of Ar at 50 eV on Si₀.₅Ge₀.₅(100), at 55° from the normal, aimed at point 2 of an evenly scattered sequence", "what_changes": "the surface's ending or coverage, and with it the atoms at the aim", "about": "These values are gathered from the members' own records, and the series may have further members that aren't given here. A pair of members is compared in the methods that have both. The methods disagree on it if two put it in opposite orders, each by more than any stated margin, and it's otherwise too close to tell if one is within that margin. Signs are counted likewise. A percentage is null where the mean size is within the margin. Agreement between methods doesn't show that they're right.", "quantities": [{"quantity": "the share of its energy that the projectile takes away, in %", "methods_and_checks": ["Each value is from one trajectory of a neutral atom into a slab at rest, by Born–Oppenheimer dynamics in VASP in the functional that is named. It hasn't been checked against measurements. The periodic cells are small, which can change what leaves and the damage. Such cells were tested against much larger ones with Ar, on a learned potential. Where either cell lost an atom off its top, both lost as many in about 70%. The counts of broken bonds differed by 28% of their mean. Bonds are judged by distance."], "members": [{"member": "Si₀.₅Ge₀.₅(100)-(2×1), with one Cl on each dimer atom", "note": "In r²SCAN: The Ar is reflected, and keeps 11.29 eV (22.6% of its energy). Nothing else leaves within 456 fs. Once relaxed, atoms of the slab that have moved by over 1 Å: 2 Ge (the deepest began 3.9 Å beneath the host's top), of which 1 took a like atom's place. The furthest move is 4.62 Å. Bonds between its remaining atoms that are broken: 5 Ge–Ge and 2 Ge–Si. New ones: 7 Ge–Ge and 5 Ge–Si (2.40 to 2.83 Å). Its own record lists a doubt.", "r²SCAN": 22.6}, {"member": "bare Si₀.₅Ge₀.₅(100), with buckled dimers (p(2×2))", "note": "In r²SCAN: The Ar is reflected, and keeps 4.01 eV (8.0% of its energy). Nothing else leaves within 608 fs. Once relaxed, atoms of the slab that have moved by over 1 Å: 4 Ge and 4 Si (the deepest began 2.9 Å beneath the host's top). The furthest move is 5.66 Å. Bonds between its remaining atoms that are broken: 6 Si–Si, 4 Ge–Ge and 2 Ge–Si. New ones: 6 Si–Si, 6 Ge–Si and 3 Ge–Ge (2.29 to 2.87 Å). Its own record lists a doubt.", "r²SCAN": 8.0}]}, {"quantity": "the projectile's greatest depth beneath the top layer of Si and Ge atoms, in Å", "methods_and_checks": ["Each value is from one trajectory of a neutral atom into a slab at rest, by Born–Oppenheimer dynamics in VASP in the functional that is named. It hasn't been checked against measurements. That layer's height is the one above which the slab at rest has about one such atom per 30 Å²."], "members": [{"member": "Si₀.₅Ge₀.₅(100)-(2×1), with one Cl on each dimer atom", "note": "Its highest Si, which is bonded to 3 Ge and 1 Cl, lies 0.0 Å above that layer, and its highest atom of any kind 2.1 Å. Its own record lists a doubt.", "r²SCAN": 1.48}, {"member": "bare Si₀.₅Ge₀.₅(100), with buckled dimers (p(2×2))", "note": "Its highest Ge, which is bonded to 2 Ge and 1 Si, lies 0.9 Å above that layer, and its highest atom of any kind 0.9 Å. Its own record lists a doubt."}]}, {"quantity": "the greatest kinetic energy of any of the slab's atoms, in eV", "methods_and_checks": ["Each value is from one trajectory of a neutral atom into a slab at rest, by Born–Oppenheimer dynamics in VASP in the functional that is named. It hasn't been checked against measurements."], "members": [{"member": "Si₀.₅Ge₀.₅(100)-(2×1), with one Cl on each dimer atom", "note": "Its own record lists a doubt.", "r²SCAN": 17.95}, {"member": "bare Si₀.₅Ge₀.₅(100), with buckled dimers (p(2×2))", "note": "Its own record lists a doubt.", "r²SCAN": 10.65}]}, {"quantity": "the potential energy at the step with the greatest force on the projectile, in eV", "methods_and_checks": ["Single points in VASP on structures from one r²SCAN trajectory for each member, counted from the slab at rest and the projectile far away. All the methods share those structures, and what an impact leaves is partly chance, so their agreement doesn't make a jump between members a trend. No such energy has been checked against a measurement."], "members": [{"member": "Si₀.₅Ge₀.₅(100)-(2×1), with one Cl on each dimer atom", "note": "Its own record lists a doubt.", "r²SCAN": 30.36, "r²SCAN+rVV10": 30.07, "PBEsol": 28.55, "RPBE": 30.95}, {"member": "bare Si₀.₅Ge₀.₅(100), with buckled dimers (p(2×2))", "note": "Its own record lists a doubt.", "r²SCAN": 17.23, "r²SCAN+rVV10": 17.03, "PBEsol": 16.24, "RPBE": 17.79}], "agreement": {"margin": 0.2, "all methods": {"on_each_member's_sign": {"agree": 2, "disagree": 0}, "on_each_pair's_order": {"agree": 1, "disagree": 0}}, "r²SCAN+rVV10 against r²SCAN": {"on_each_member's_sign": {"agree": 2, "disagree": 0}, "on_each_pair's_order": {"agree": 1, "disagree": 0}, "mean_difference": -0.245, "mean_absolute_difference_as_percent_of_the_mean_size": 1.0, "mean_absolute_difference_in_changes_between_members_as_percent_of_their_mean_size": 0.7}, "PBEsol against r²SCAN": {"on_each_member's_sign": {"agree": 2, "disagree": 0}, "on_each_pair's_order": {"agree": 1, "disagree": 0}, "mean_difference": -1.4, "mean_absolute_difference_as_percent_of_the_mean_size": 5.9, "mean_absolute_difference_in_changes_between_members_as_percent_of_their_mean_size": 6.2}, "RPBE against r²SCAN": {"on_each_member's_sign": {"agree": 2, "disagree": 0}, "on_each_pair's_order": {"agree": 1, "disagree": 0}, "mean_difference": 0.575, "mean_absolute_difference_as_percent_of_the_mean_size": 2.4, "mean_absolute_difference_in_changes_between_members_as_percent_of_their_mean_size": 0.2}}}, {"quantity": "the lasting energy of the relaxed slab and of all that left it, in eV", "methods_and_checks": ["Single points in VASP on structures from one r²SCAN trajectory for each member, counted from the slab at rest and the projectile far away. All the methods share those structures, and what an impact leaves is partly chance, so their agreement doesn't make a jump between members a trend. No such energy has been checked against a measurement. The periodic cells are small, which can change what leaves and the damage. Such cells were tested against much larger ones with Ar, on a learned potential. Where either cell lost an atom off its top, both lost as many in about 70%. The counts of broken bonds differed by 28% of their mean. Bonds are judged by distance."], "members": [{"member": "Si₀.₅Ge₀.₅(100)-(2×1), with one Cl on each dimer atom", "note": "One k-point couples the damage to its periodic images, so each method's value includes +0.27 eV, by which a shifted 2×2 mesh changes r²SCAN's on the same structures. Its own record lists a doubt.", "r²SCAN": 7.48, "r²SCAN+rVV10": 7.43, "PBEsol": 6.36, "RPBE": 6.51}, {"member": "bare Si₀.₅Ge₀.₅(100), with buckled dimers (p(2×2))", "note": "One k-point couples the damage to its periodic images, so each method's value includes +0.89 eV, by which a shifted 2×2 mesh changes r²SCAN's on the same structures. Its own record lists a doubt.", "r²SCAN": 8.15, "r²SCAN+rVV10": 8.27, "PBEsol": 7.28, "RPBE": 7.02}], "agreement": {"margin": 0.3, "all methods": {"on_each_member's_sign": {"agree": 2, "disagree": 0}, "on_each_pair's_order": {"agree": 1, "disagree": 0}}, "r²SCAN+rVV10 against r²SCAN": {"on_each_member's_sign": {"agree": 2, "disagree": 0}, "on_each_pair's_order": {"agree": 1, "disagree": 0}, "mean_difference": 0.035, "mean_absolute_difference_as_percent_of_the_mean_size": 1.1, "mean_absolute_difference_in_changes_between_members_as_percent_of_their_mean_size": 25.4}, "PBEsol against r²SCAN": {"on_each_member's_sign": {"agree": 2, "disagree": 0}, "on_each_pair's_order": {"agree": 1, "disagree": 0}, "mean_difference": -0.995, "mean_absolute_difference_as_percent_of_the_mean_size": 12.7, "mean_absolute_difference_in_changes_between_members_as_percent_of_their_mean_size": 37.3}, "RPBE against r²SCAN": {"on_each_member's_sign": {"agree": 2, "disagree": 0}, "on_each_pair's_order": {"agree": 1, "disagree": 0}, "mean_difference": -1.05, "mean_absolute_difference_as_percent_of_the_mean_size": 13.4, "mean_absolute_difference_in_changes_between_members_as_percent_of_their_mean_size": 23.9}}}]}